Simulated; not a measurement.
{"formula": "KNaSe", "space_group": "Pnma", "property": "lattice thermal conductivity", "of": {"temperature_K": 300}, "method": {"name": "the phonons' Boltzmann equation with three-phonon, four-phonon and isotope scattering, and wave-like tunnelling between branches, on forces from r²SCAN+rVV10", "program": "The DFT code, phono3py 4.13 and FourPhonon 1.3, with our own scripts for the force constants", "known_error": "In our test of r²SCAN near 300 K on 44 crystals that are bonded in three dimensions, it lay typically 13% above single crystals' measured values and 50% above polycrystals', and one in ten was off by a factor of 2."}, "notes": ["The conductivity is a mean over directions, for the perfect lattice as it is at 0 K, whether or not that survives to this temperature.", "The force constants were fitted to the forces in 118 randomly displaced supercells, with Born charges found by perturbation theory with r²SCAN.", "The strongest bonds set the cubic forces' share, which says little of a loosely held atom.", "The carriers' medians are weighted by the heat that each mode carries, and that of the free path needn't be the product of the other two. These medians follow whichever modes still carry the heat, so more scattering can raise them.", "Branches are counted from the lowest at each wavevector.", "The phonons' mesh has 637 wavevectors, and a listed mode's share of the heat is that of all its equivalent wavevectors together. The modes nearest Γ also stand for the longer waves that the mesh misses, so their shares, and those of the lowest frequencies, depend on the mesh.", "Tunnelling between branches is in the conductivity, and is left out of the shares of the heat and of the medians.", "Wavevectors q are in the reciprocal axes of the conventional cell.", "The remaining notes are on the crystal's structure and ground state.", "The gap in r²SCAN+rVV10 is typically 20 to 30% too narrow, by our tests."], "structure": {"cell": {"a": 8.005, "b": 4.789, "c": 8.571}, "sites": [["K", "4c", 0.0108, 0.25, 0.1867], ["Na", "4c", 0.1471, 0.25, 0.5758], ["Se", "4c", 0.2801, 0.25, 0.8958]], "relaxed_in": "r²SCAN+rVV10", "starting_structure": "a measured one from the Crystallography Open Database"}, "values": {"conductivity_W_per_m_K": 1.8, "conductivity_by_axis_W_per_m_K": {"a": 1.6, "b": 2.1, "c": 1.7}, "isotopically_pure_conductivity_W_per_m_K": 1.8, "conductivity_in_100_nm_grains_W_per_m_K": 1.5, "conductivity_by_axis_within_one_100_nm_grain_W_per_m_K": {"a": 1.3, "b": 1.8, "c": 1.4}, "frequency_below_which_heat_is_carried_in_100_nm_grains_cm-1": {"50%": 52, "90%": 105}, "percent_of_heat_by_the_lowest_three_branches_in_100_nm_grains": 64, "lattice_thermal_diffusivity_mm2_per_s": 1.2, "isochoric_heat_capacity_MJ_per_m3_K": 1.46, "heat_carriers": {"median_free_path_nm": 15, "median_speed_km_per_s": 2.0, "median_lifetime_ps": 7.8, "percent_of_heat_capacity_that_carries_half_the_heat": 1.9}, "frequency_below_which_heat_is_carried_cm-1": {"50%": 47, "90%": 98}, "percent_of_heat_by_frequency_cm-1": {"0 to 20": 12, "20 to 40": 29, "40 to 60": 24, "60 to 80": 15, "80 to 100": 10, "100 to 120": 5, "over 120": 5}, "percent_of_heat_by_branch": {"1": 25, "2": 20, "3": 26, "4": 5, "5": 4, "6": 4, "7 to 36": 17}, "modes_that_carry_the_most_heat": [{"branch": 3, "at": "q = (1/7, 1/13, 1/7)", "equivalent_wavevectors": 8, "frequency_cm-1": 39, "speed_km_per_s": 3.9, "lifetime_ps": 12, "percent_of_heat": 2.4}, {"branch": 3, "at": "q = (1/7, 0, 0)", "equivalent_wavevectors": 2, "frequency_cm-1": 23, "speed_km_per_s": 3.8, "lifetime_ps": 35, "percent_of_heat": 2.4}, {"branch": 3, "at": "q = (0, 0, 1/7)", "equivalent_wavevectors": 2, "frequency_cm-1": 20, "speed_km_per_s": 3.5, "lifetime_ps": 39, "percent_of_heat": 2.1}, {"branch": 3, "at": "q = (0, 1/13, 0)", "equivalent_wavevectors": 2, "frequency_cm-1": 22, "speed_km_per_s": 3.9, "lifetime_ps": 31, "percent_of_heat": 2.0}, {"branch": 3, "at": "q = (1/7, 0, 1/7)", "equivalent_wavevectors": 4, "frequency_cm-1": 30, "speed_km_per_s": 3.6, "lifetime_ps": 19, "percent_of_heat": 1.9}, {"branch": 3, "at": "q = (0, 1/13, 1/7)", "equivalent_wavevectors": 4, "frequency_cm-1": 33, "speed_km_per_s": 4.1, "lifetime_ps": 14, "percent_of_heat": 1.8}, {"branch": 1, "at": "q = (1/7, 1/13, 0)", "equivalent_wavevectors": 4, "frequency_cm-1": 18, "speed_km_per_s": 2.2, "lifetime_ps": 43, "percent_of_heat": 1.6}, {"branch": 3, "at": "q = (1/7, 1/13, 0)", "equivalent_wavevectors": 4, "frequency_cm-1": 32, "speed_km_per_s": 3.9, "lifetime_ps": 12, "percent_of_heat": 1.4}], "heat_capacity_weighted_anharmonic_linewidth_percent_of_frequency": 2.3, "cubic_forces_at_classical_thermal_displacements_percent_of_harmonic": 25, "four_phonon_percent_of_heat_carrying_phonons_scattering": 12, "tunnelling_percent_of_conductivity": 10}, "ground_state": {"method": "r²SCAN+rVV10", "program": "dft", "energy_above_hull_meV_per_atom": 0, "magnetic_order": "none"}, "notes_on_the_results": {"notes": ["The conductivity would be 15% higher without four-phonon scattering, and 1% higher in the relaxation-time approximation.", "Our own correction for the longest sound waves, which phono3py's mesh samples poorly, gives 9% of the conductivity.", "The grains' walls are taken to scatter every phonon. The conductivity in grains includes 0.18 W/(m K) of tunnelling, which was calculated again with the walls' scattering added to the modes' widths. The values by axis within one grain include tunnelling.", "Tunnelling isn't calculated again for the mean values without four-phonon scattering and with one isotope of each element, but is held at 0.18 W/(m K).", "By the fitted force constants, the lowest optical mode at Γ is 62 cm⁻¹, moving the atoms mostly along c, with 71% of its kinetic energy on Se and 21% on K; and the lowest mode of the waves that double the cell, at q = (1/2, 0, 0), is 40 cm⁻¹, moving the atoms mostly along c, with 58% of its kinetic energy on Se, 28% on K and 13% on Na. Under 40 cm⁻¹ the fit can be off by tens of cm⁻¹, and can hide a weak instability. A mode can be low because its atoms are heavy, so these shares needn't show which atom is held most loosely.", "A separate calculation of its harmonic spectrum, by frozen waves, found no imaginary mode at its own wavevectors."]}, "run_times": {"this_property": ["Drawing of randomly displaced supercells: 1 s on 4 vCPUs (AMD EPYC).", "r²SCAN+rVV10 single point, 122 runs: from 6 s (48 atoms, 4 k-points) to 22 s (60 atoms, 2×2×2 k-mesh) on 16 vCPUs (AMD EPYC), summing to 26 min.", "r²SCAN DFPT permittivity and Born charges with their ground state (12 atoms, 54 k-points, further k-points of its own for the field's response): 22 s on 16 vCPUs (AMD EPYC).", "phono3py and FourPhonon, phonon Boltzmann transport with three-phonon scattering and randomly sampled four-phonon processes, after a fit of force constants to given forces (12 atoms, 637 three-phonon q-points): 2.5 min on 16 vCPUs (Intel Xeon).", "Together these used 7.7 vCPU-hours."]}}